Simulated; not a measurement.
{"material": "amorphous SiO₂/largely crystalline HfO₂ with an oxide layer of 50% Dy and 50% Ge", "family": "dipole layers between amorphous silica and largely crystalline hafnia", "design": {"dopant": "Ge", "codopant": "Dy", "share": 50}, "added_cations_1e14_per_cm2": {"Dy": 3.63, "Ge": 3.63}, "method": "Learned potentials made this structure. NEP89 quenched the two films, and PET-MAD relaxed them, and then, with every mass set to 25 u, melted the middle of the stack at 5000 K, held it at 3200 K for 4.5 ps, cooled it to 1400 K in 9 ps and then to 100 K, and relaxed it. r²SCAN in our DFT code at 500 eV (PAW, Γ point, dipole correction) then relaxed it for up to 12 steps, towards 0.12 eV/Å. Atoms tagged 0 stayed where the potentials put them, and those tagged 2 moved as one body. The undoped stacks' and crystalline oxides' values were calculated beforehand in our DFT code, with the same PAW files. A threshold shift is the vacuum step of a blank, which is the same stack with a layer of HfO₂, less this stack's. The learned potential is poor for open 4f shells, so it melted Y in place of Dy, and only the DFT relaxation tells the two apart. There Dy is trivalent, with its 4f electrons held in the core, so their levels are left out of the gap.", "check_against_measurements": "This method missed its check: for six elements, differences between mean shifts were 0.32 V off, where 0.25 was allowed and predicting no change gives 0.44. That supports a large change's direction, and not its size. The other quantities are unchecked. Measured with Dy alone, in other stacks: about −0.25 V from a 1 nm cap, of which an unknown share reached the interface (Van Elshocht et al., Journal of Vacuum Science and Technology B 27, 209, 2009). No measured shift was compared for Ge.", "limits": "There is no silicon channel, gate metal or fixed charge, and the layer was put at the interface by hand. The potentials have no explicit long-range electrostatics. PET-MAD's energies favour large dipoles more than r²SCAN's do, so it probably exaggerates differences between layers. The slab's free faces can set its gap. The melt's height is fixed by an assumed volume for each oxide, which the added thickness mostly repeats.", "note": "This is one small glass. Its step scatters from glass to glass by 0.6 to 1.2 V, depending on the layer, so only the mean of many is a prediction. A state's shares are as our DFT code divides it among the atoms, and another division would give other shares.", "caution": "Some of these results are doubtful; see the notes after them.", "zero_of_the_shifts": "The blank only adds HfO₂ to HfO₂, which should shift nothing, yet its vacuum step lies 0.26 ± 0.05 V from that of the stack with no layer, for an unknown cause. So the zero of these shifts is unsure by about that much, and those from the blank were mostly more negative than the measured ones. This layer's mean shift is negative from the blank and positive from the stack with no layer, so the calculation doesn't show which way it moves a threshold.", "threshold_shift_of_all_cells_V": {"mean": -0.188, "standard_error": 0.068, "cells": 127, "mean_from_the_stack_with_no_layer": 0.074}, "r2SCAN": {"vacuum_step_hafnia_less_silica_eV": -2.345, "slab_gap_eV": 3.373, "highest_filled_state_shares": {"Si": 0.04, "O": 0.95, "Hf": 0.0, "Dy": 0.01, "Ge": 0.0}, "lowest_empty_state_shares": {"Si": 0.0, "O": 0.4, "Hf": 0.58, "Dy": 0.01, "Ge": 0.01}, "threshold_shift_V": 0.872, "largest_force_left_eV_per_angstrom": 0.116, "dopants": {"Dy": {"effective_coordination_number": 4.61, "oxygen_bond_angstrom": 2.234, "share_of_its_oxygens_on_Si": 0.56, "share_of_its_oxygens_on_Hf": 0.39}, "Ge": {"effective_coordination_number": 4.15, "oxygen_bond_angstrom": 1.765, "share_of_its_oxygens_on_Si": 0.19, "share_of_its_oxygens_on_Hf": 0.62}}, "Si_O_Si_bridges": 42, "oxygens_on_one_Si": 12, "O_O_bonds": 0}, "structure_from_the_learned_potentials": {"cell_angstrom": [10.5, 10.5, 29.0], "elements": "Si Si O O O O O Si O O Si O O O Si O O O Si O O Si Si O O O O Si O O O O Si O Si O Si O Si O O O O O Si O Si Si Si O O Si Si O O O O O O Si O O O O O Si O Si Si O Si O O O O Hf O Hf Hf Hf O O O O O O Hf Hf Hf O O O Hf Hf Hf O O O O O Hf O O O O Hf Hf O O Hf O Hf O O O Hf Hf O O O Hf Hf O O Hf O Hf Hf O Hf O Hf O O O O O O O O O O O O O O O O O O O O O O O Dy Dy O O Ge Dy Ge Ge Dy O Ge", "tags": "0001110101000000110010010001101100011110110111111000000001011011000101102221221221121121121221121121222211112222121212121211112221221111111122221111111111111111111111", "positions_angstrom": [[7.484, 8.54, 6.115], [7.099, 0.85, 6.103], [1.597, 6.34, 5.772], [5.329, 0.586, 11.899], [4.787, 5.294, 11.489], [7.993, 0.609, 11.398], [4.735, 9.194, 8.781], [9.824, 8.147, 16.415], [6.748, 2.186, 5.237], [9.326, 10.146, 9.186], [2.865, 2.581, 6.24], [6.34, 3.605, 7.347], [8.898, 7.745, 6.161], [1.711, 3.65, 5.803], [1.023, 4.974, 6.414], [5.766, 0.5, 7.003], [2.539, 6.136, 9.837], [8.404, 5.335, 12.474], [5.43, 6.338, 5.878], [4.28, 2.982, 5.6], [6.293, 2.762, 11.068], [6.027, 9.98, 8.253], [9.657, 0.68, 7.933], [9.41, 3.23, 10.978], [5.428, 6.012, 7.493], [2.886, 7.628, 7.729], [1.308, 4.886, 8.016], [3.346, 6.074, 11.299], [0.202, 5.691, 10.508], [9.919, 5.189, 6.222], [6.433, 0.49, 9.456], [0.196, 4.26, 12.897], [6.574, 5.019, 8.13], [10.076, 2.051, 8.728], [5.82, 3.424, 5.806], [1.521, 3.007, 10.092], [6.524, 1.128, 10.944], [2.319, 5.109, 12.209], [0.752, 5.576, 12.053], [6.456, 7.503, 5.449], [3.32, 1.261, 10.414], [0.462, 6.963, 12.791], [7.07, 8.876, 7.663], [0.454, 9.006, 15.648], [5.439, 4.084, 10.601], [6.526, 4.861, 9.698], [9.115, 3.907, 12.433], [3.814, 1.213, 11.991], [9.338, 10.339, 10.838], [3.097, 2.569, 7.839], [2.08, 8.963, 5.643], [1.762, 10.338, 6.474], [2.645, 7.499, 6.125], [8.332, 1.097, 7.123], [2.472, 10.2, 7.917], [7.482, 9.965, 5.303], [10.321, 6.966, 8.173], [2.26, 8.863, 9.972], [4.007, 6.961, 5.435], [1.008, 6.045, 9.115], [3.03, 10.485, 12.87], [2.395, 1.121, 5.719], [0.113, 0.898, 11.054], [4.15, 3.618, 9.771], [0.201, 0.15, 6.803], [9.241, 6.435, 7.052], [7.943, 5.784, 7.743], [0.052, 2.333, 10.242], [3.154, 8.936, 8.651], [9.658, 9.038, 11.73], [2.976, 2.571, 9.467], [5.884, 4.93, 5.151], [5.639, 4.168, 21.833], [5.641, 7.669, 21.826], [8.166, 0.675, 22.027], [0.841, 7.782, 19.444], [8.163, 7.673, 22.024], [4.382, 0.668, 23.41], [5.597, 0.714, 19.675], [9.632, 4.171, 23.422], [2.912, 7.665, 22.017], [6.688, 5.812, 20.274], [4.796, 6.304, 18.628], [0.392, 0.681, 21.829], [5.107, 8.568, 16.756], [6.099, 3.604, 18.042], [4.384, 4.166, 23.416], [5.323, 4.302, 19.73], [0.956, 0.448, 15.965], [5.672, 2.42, 23.79], [5.116, 0.821, 14.759], [0.388, 4.169, 21.839], [9.632, 7.672, 23.411], [7.933, 2.765, 18.389], [0.202, 4.007, 19.673], [3.233, 2.414, 23.845], [7.24, 0.655, 18.259], [4.467, 8.48, 14.124], [0.424, 9.423, 23.773], [6.89, 2.51, 20.168], [1.8, 9.419, 22.306], [0.39, 7.667, 21.828], [2.916, 0.672, 22.02], [3.233, 9.416, 23.831], [9.58, 2.141, 19.476], [0.401, 0.612, 19.732], [3.498, 5.493, 17.161], [3.587, 2.583, 12.786], [8.482, 5.926, 23.844], [9.636, 0.672, 23.414], [5.643, 0.679, 21.831], [1.796, 2.419, 22.319], [1.824, 5.574, 16.005], [5.672, 9.42, 23.778], [1.175, 3.89, 17.965], [7.048, 5.921, 22.316], [2.908, 2.531, 18.453], [8.164, 4.172, 22.036], [9.623, 1.066, 15.565], [3.234, 5.921, 23.842], [3.615, 9.376, 17.658], [7.051, 9.423, 22.314], [1.573, 2.406, 20.134], [4.606, 9.392, 19.433], [5.882, 7.61, 19.638], [4.33, 0.982, 17.826], [4.381, 7.666, 23.406], [1.796, 5.916, 22.318], [8.485, 9.422, 23.842], [10.5, 5.285, 16.724], [0.422, 5.923, 23.79], [7.048, 2.422, 22.321], [1.64, 9.512, 20.194], [9.701, 9.518, 19.318], [6.996, 9.578, 20.212], [7.016, 7.552, 14.55], [9.174, 4.461, 18.361], [1.069, 5.89, 20.063], [7.38, 7.855, 18.442], [4.32, 2.321, 19.938], [8.484, 2.421, 23.849], [5.672, 5.92, 23.782], [0.424, 2.418, 23.793], [2.912, 4.168, 22.033], [2.881, 10.025, 15.805], [2.404, 7.847, 18.172], [10.048, 3.889, 15.476], [8.742, 9.264, 16.856], [3.28, 7.476, 12.002], [9.52, 6.804, 15.51], [8.484, 2.803, 13.462], [10.317, 7.25, 17.762], [1.478, 0.818, 17.942], [1.687, 1.821, 14.855], [3.615, 3.483, 16.517], [2.289, 3.661, 14.173], [1.635, 8.816, 11.918], [3.434, 4.399, 18.971], [4.728, 6.058, 15.719], [8.057, 9.47, 18.515], [5.434, 2.226, 16.256], [8.957, 2.574, 15.124], [5.474, 7.598, 15.275], [8.757, 7.261, 13.34], [7.634, 2.711, 16.274], [3.974, 10.105, 14.391]]}, "structure_after_r2SCAN": {"cell_angstrom": [10.5, 10.5, 29.0], "elements": "Si Si O O O O O Si O O Si O O O Si O O O Si O O Si Si O O O O Si O O O O Si O Si O Si O Si O O O O O Si O Si Si Si O O Si Si O O O O O O Si O O O O O Si O Si Si O Si O O O O Hf O Hf Hf Hf O O O O O O Hf Hf Hf O O O Hf Hf Hf O O O O O Hf O O O O Hf Hf O O Hf O Hf O O O Hf Hf O O O Hf Hf O O Hf O Hf Hf O Hf O Hf O O O O O O O O O O O O O O O O O O O O O O O Dy Dy O O Ge Dy Ge Ge Dy O Ge", "tags": "0001110101000000110010010001101100011110110111111000000001011011000101102221221221121121121221121121222211112222121212121211112221221111111122221111111111111111111111", "positions_angstrom": [[7.484, 8.54, 6.115], [7.099, 0.85, 6.103], [1.597, 6.34, 5.772], [5.363, 0.571, 11.838], [4.807, 5.316, 11.486], [8.016, 0.628, 11.389], [4.735, 9.194, 8.781], [10.034, 8.19, 15.987], [6.748, 2.186, 5.237], [9.349, 10.151, 9.189], [2.865, 2.581, 6.24], [6.34, 3.605, 7.347], [8.898, 7.745, 6.161], [1.711, 3.65, 5.803], [1.023, 4.974, 6.414], [5.766, 0.5, 7.003], [2.539, 6.16, 9.83], [8.366, 5.344, 12.371], [5.43, 6.338, 5.878], [4.28, 2.982, 5.6], [6.302, 2.772, 11.054], [6.027, 9.98, 8.253], [9.657, 0.68, 7.933], [9.363, 3.28, 10.804], [5.428, 6.012, 7.493], [2.886, 7.628, 7.729], [1.308, 4.886, 8.016], [3.366, 6.088, 11.275], [0.198, 5.674, 10.44], [9.919, 5.189, 6.222], [6.47, 0.494, 9.433], [0.185, 4.241, 12.718], [6.574, 5.019, 8.13], [10.076, 2.051, 8.728], [5.82, 3.424, 5.806], [1.536, 3.035, 10.088], [6.558, 1.141, 10.91], [2.346, 5.099, 12.162], [0.784, 5.56, 11.957], [6.456, 7.503, 5.449], [3.346, 1.287, 10.373], [0.493, 6.949, 12.681], [7.07, 8.876, 7.663], [0.562, 9.015, 15.031], [5.447, 4.098, 10.601], [6.53, 4.877, 9.699], [9.106, 3.941, 12.256], [3.863, 1.23, 11.93], [9.365, 10.384, 10.826], [3.097, 2.569, 7.839], [2.08, 8.963, 5.643], [1.762, 10.338, 6.474], [2.645, 7.499, 6.125], [8.332, 1.097, 7.123], [2.472, 10.2, 7.917], [7.482, 9.965, 5.303], [10.321, 6.966, 8.173], [2.261, 8.864, 9.975], [4.007, 6.961, 5.435], [1.017, 6.067, 9.082], [3.107, 10.478, 12.782], [2.395, 1.121, 5.719], [0.113, 0.961, 11.07], [4.154, 3.656, 9.764], [0.201, 0.15, 6.803], [9.241, 6.435, 7.052], [7.943, 5.784, 7.743], [0.065, 2.367, 10.211], [3.154, 8.936, 8.651], [9.682, 9.07, 11.698], [2.987, 2.602, 9.453], [5.884, 4.93, 5.151], [5.931, 4.249, 21.42], [5.934, 7.75, 21.414], [8.459, 0.756, 21.614], [1.069, 7.836, 19.072], [8.456, 7.754, 21.611], [4.675, 0.749, 22.998], [5.841, 0.827, 19.275], [9.924, 4.252, 23.01], [3.205, 7.746, 21.605], [6.981, 5.913, 19.866], [4.99, 6.347, 18.393], [0.684, 0.762, 21.416], [5.252, 8.604, 16.616], [6.274, 3.643, 17.692], [4.676, 4.247, 23.003], [5.542, 4.423, 19.341], [1.058, 0.411, 15.647], [5.965, 2.501, 23.377], [5.313, 0.756, 14.597], [0.68, 4.249, 21.426], [9.925, 7.752, 22.998], [8.147, 2.822, 17.998], [0.426, 4.056, 19.29], [3.525, 2.495, 23.432], [7.504, 0.727, 17.879], [4.626, 8.455, 13.961], [0.716, 9.504, 23.36], [7.16, 2.576, 19.784], [2.093, 9.5, 21.893], [0.683, 7.748, 21.416], [3.209, 0.752, 21.607], [3.526, 9.497, 23.418], [9.83, 2.194, 19.048], [0.635, 0.68, 19.34], [3.542, 5.687, 16.948], [3.7, 2.596, 12.749], [8.775, 6.007, 23.431], [9.928, 0.753, 23.001], [5.936, 0.759, 21.418], [2.089, 2.499, 21.906], [1.937, 5.641, 15.66], [5.964, 9.5, 23.365], [1.39, 3.976, 17.603], [7.341, 6.002, 21.903], [3.144, 2.597, 18.069], [8.456, 4.253, 21.623], [9.725, 1.167, 15.564], [3.526, 6.002, 23.429], [3.753, 9.469, 17.46], [7.343, 9.504, 21.902], [1.812, 2.469, 19.746], [4.838, 9.505, 19.167], [6.15, 7.695, 19.229], [4.565, 1.074, 17.476], [4.674, 7.747, 22.993], [2.088, 5.997, 21.905], [8.778, 9.503, 23.429], [10.623, 5.354, 16.385], [0.715, 6.004, 23.377], [7.341, 2.503, 21.908], [1.937, 9.561, 19.743], [9.947, 9.569, 18.981], [7.276, 9.645, 19.801], [7.177, 7.622, 14.444], [9.38, 4.544, 18.017], [1.304, 5.955, 19.664], [7.634, 7.932, 18.004], [4.559, 2.419, 19.581], [8.777, 2.502, 23.437], [5.964, 6.001, 23.37], [0.717, 2.499, 23.38], [3.205, 4.248, 21.62], [3.016, 10.013, 15.604], [2.689, 7.734, 17.807], [10.287, 3.876, 15.196], [9.078, 9.374, 16.515], [3.302, 7.481, 11.99], [9.625, 6.816, 15.197], [8.55, 2.773, 13.258], [10.61, 7.376, 17.346], [1.726, 0.83, 17.589], [1.671, 1.762, 14.502], [3.686, 3.542, 16.166], [2.327, 3.698, 14.097], [1.661, 8.812, 11.942], [3.629, 4.465, 18.618], [4.882, 6.09, 15.563], [8.312, 9.551, 18.143], [5.566, 2.41, 15.827], [9.125, 2.611, 14.879], [5.632, 7.626, 15.138], [8.789, 7.331, 13.068], [7.759, 2.89, 15.933], [4.143, 10.078, 14.222]]}, "notes_on_the_results": {"known_limit": "Where our DFT code holds a lanthanide's 4f shell in the core, it uses pslibrary's PAW files with an added f projector. That projector was set by agreement with VASP, so a repeat in VASP isn't wholly independent. "}, "run_times": ["melt and quench of 2 cells with the learned potential PET-MAD, 64 runs (166 atoms): 1,964 to 5,375 s each on 4 vCPUs (AMD EPYC, Intel Xeon).", "r²SCAN relaxation in our DFT code, 128 runs (166 atoms): 105 to 1,311 s each on 16 vCPUs (AMD EPYC, Intel Xeon).", "HSE06 single point in our DFT code, 4 runs (166 atoms): 472 to 553 s each on 16 vCPUs (AMD EPYC)."]}